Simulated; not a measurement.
{"material": "amorphous Pr₀.₇Al₀.₃O₁.₅ on 4H-SiC", "family": "amorphous insulators on GaN and silicon carbide", "design": {"channel": "4H-SiC", "host": "Pr", "guest": "Al", "share": 0.3, "nitrogen": 0}, "what": "one cell of amorphous Pr₀.₇Al₀.₃O₁.₅", "formula": "Al12Pr28O60", "method": "Quenched from the melt with the learned potential PET-MAD, which also gave the vibrations, and relaxed with its cell in r²SCAN (our DFT code). The gap with vibrations is from one snapshot, so its difference from the gap at rest is noisy. A gap is at Γ. It passes over one filled level for every 20 anions, and up to as many empty ones that are spread over fewer than ten atoms. The optical permittivity is from r²SCAN in VASP.", "check_against_measurements": {"summary": "Barriers for holes were compared with 18 photoemission values from three groups, mostly of simple oxides on GaN. A change of insulator within one group's values was 0.63 eV off, against 1.03 eV for predicting no change, but among the metal oxides alone it was hardly better than predicting no change. Barriers for electrons failed the same check (1.6 eV off, no better than no change), and oxynitrides, the interface's own dipole and the other properties are unchecked.", "properties": {"barrier for holes": {"bar": "missed, with an error in a change of 0.63 eV, where 0.5 was allowed and predicting no change gives 1.03", "least_change_taken_as_resolved": "0.65 eV"}}, "failed": {"barrier for electrons": "an error in a change of 1.63 eV, against a bar of 0.50 and 1.60 for predicting no change"}}, "known_limit": "Against 12 measured cases on GaN and SiC, ten of this method's conduction edges were within about 0.8 eV, as often high as low. MgO's was about 3 eV too low, and that of an oxide of Al and Ti 1.5 eV too high. So a change in the barrier for electrons between insulators was no better than predicting none. Where our DFT code holds a lanthanide's 4f shell in the core, it uses pslibrary's PAW files with an added f projector. That projector was set by agreement with VASP, so a repeat in VASP isn't wholly independent.", "caveats": ["The learned potential treated Pr as La. DFT has Pr with its 4f shell in the core, so the edges leave out any 4f levels.", "By our own rule, a cell is partly crystallised if its cations' strongest Bragg peak is over half a perfect crystal's. Glassy ones have 0.15 to 0.4 of it, and some lie between.", "The hybrid's gaps of these glasses can miss those of real films by about 2 eV either way. Silica's is 9.9 eV against a measured 8.9 (Afanas'ev and Stesmans, 2000), and MgO's barriers on GaN are 2.3 eV for holes and 0.1 for electrons, against a measured 1.2 and 2.8 (Supardan and colleagues, 2019)."], "quench_ps": 13.8, "partly_crystallised": false, "density_g_cm3": 5.666, "optical_permittivity_zz": 3.853, "gap_ev": {"r2scan": 3.899, "hse06": 4.852, "dielectric_dependent_pbe0": 5.674, "dielectric_dependent_pbe0_with_vibrations": 5.507}, "cations": {"Al": {"anions_around": 4.167, "median_bond_angstrom": 1.776}, "Pr": {"anions_around": 6.679, "median_bond_angstrom": 2.463}}, "largest_force_left_ev_angstrom": 0.05, "structure_from_learned_potential": {"lattice_angstrom": [[11.606, 0.0, 0.0], [0.0, 11.606, 0.0], [0.0, 0.0, 11.606]], "sites_fractional": [["Pr", 0.4535, 0.5607, 0.2545], ["Pr", 0.013, 0.3075, 0.6485], ["O", 0.2656, 0.7623, 0.4652], ["Al", 0.4014, 0.9868, 0.9635], ["Al", 0.3448, 0.3472, 0.4619], ["O", 0.0532, 0.0178, 0.3986], ["Pr", 0.2624, 0.0389, 0.4233], ["Al", 0.3552, 0.8696, 0.2196], ["O", 0.6371, 0.2071, 0.196], ["O", 0.1119, 0.9318, 0.0053], ["Pr", 0.9361, 0.2795, 0.0267], ["O", 0.2265, 0.2542, 0.5036], ["Pr", 0.082, 0.798, 0.3639], ["Al", 0.2649, 0.1894, 0.6375], ["O", 0.6902, 0.4752, 0.8643], ["O", 0.3578, 0.7256, 0.1703], ["O", 0.0386, 0.808, 0.5585], ["Pr", 0.6939, 0.0315, 0.0682], ["O", 0.4073, 0.9686, 0.1145], ["O", 0.1128, 0.1861, 0.0118], ["Pr", 0.0838, 0.5509, 0.8189], ["Pr", 0.9441, 0.8371, 0.9667], ["Pr", 0.8362, 0.1164, 0.3666], ["O", 0.6164, 0.4557, 0.2655], ["O", 0.7491, 0.3123, 0.4071], ["O", 0.4922, 0.67, 0.4273], ["O", 0.0, 0.9009, 0.7718], ["O", 0.5446, 0.9877, 0.9139], ["Pr", 0.2142, 0.8312, 0.6747], ["O", 0.9911, 0.3359, 0.4445], ["Pr", 0.2131, 0.5682, 0.5137], ["O", 0.352, 0.1266, 0.9327], ["Al", 0.6947, 0.3291, 0.2661], ["O", 0.462, 0.3484, 0.862], ["Al", 0.6615, 0.9729, 0.541], ["Pr", 0.7621, 0.7865, 0.2448], ["Pr", 0.6873, 0.6774, 0.9374], ["Pr", 0.5297, 0.8456, 0.7513], ["O", 0.7436, 0.8378, 0.0578], ["Pr", 0.0836, 0.0394, 0.1647], ["O", 0.2377, 0.1587, 0.263], ["O", 0.7564, 0.661, 0.5022], ["Pr", 0.2759, 0.3231, 0.964], ["Pr", 0.8926, 0.5113, 0.4532], ["Al", 0.6107, 0.6861, 0.5264], ["Pr", 0.143, 0.062, 0.8596], ["O", 0.4213, 0.3407, 0.1098], ["O", 0.4088, 0.1499, 0.609], ["O", 0.2478, 0.6432, 0.7116], ["O", 0.5706, 0.654, 0.6677], ["O", 0.8445, 0.1789, 0.5821], ["O", 0.214, 0.9104, 0.2585], ["O", 0.6201, 0.0861, 0.4512], ["O", 0.6843, 0.1958, 0.9125], ["O", 0.3907, 0.877, 0.6052], ["O", 0.2945, 0.4401, 0.3525], ["O", 0.761, 0.9814, 0.2522], ["Pr", 0.9902, 0.014, 0.5903], ["Al", 0.4233, 0.8098, 0.4687], ["O", 0.05, 0.5099, 0.618], ["O", 0.8325, 0.5862, 0.2782], ["Pr", 0.4341, 0.1778, 0.2112], ["O", 0.9575, 0.1936, 0.2178], ["O", 0.6072, 0.2706, 0.6136], ["O", 0.6267, 0.0213, 0.6823], ["O", 0.2121, 0.2601, 0.7581], ["Pr", 0.8571, 0.7609, 0.6567], ["Pr", 0.1141, 0.3228, 0.2973], ["O", 0.3273, 0.891, 0.8665], ["O", 0.7801, 0.3836, 0.1449], ["O", 0.2715, 0.5155, 0.91], ["O", 0.9836, 0.141, 0.7636], ["O", 0.0854, 0.6791, 0.9713], ["O", 0.9604, 0.8022, 0.1964], ["O", 0.7515, 0.8439, 0.8048], ["O", 0.3645, 0.4399, 0.5787], ["O", 0.9414, 0.3926, 0.8381], ["O", 0.4793, 0.6816, 0.8895], ["Al", 0.7458, 0.2939, 0.5631], ["Pr", 0.436, 0.5225, 0.753], ["O", 0.8319, 0.5974, 0.0557], ["O", 0.8114, 0.411, 0.6379], ["O", 0.45, 0.2532, 0.4045], ["O", 0.8103, 0.942, 0.5325], ["Pr", 0.5143, 0.1664, 0.7902], ["O", 0.1931, 0.052, 0.6292], ["Pr", 0.2985, 0.7106, 0.974], ["Al", 0.8182, 0.4704, 0.7829], ["Pr", 0.6057, 0.3583, 0.0022], ["Al", 0.7385, 0.5334, 0.171], ["O", 0.8726, 0.6144, 0.7897], ["O", 0.5913, 0.8397, 0.5216], ["O", 0.0701, 0.4074, 0.1131], ["O", 0.8747, 0.0442, 0.9846], ["Al", 0.5284, 0.1858, 0.5169], ["O", 0.6199, 0.6266, 0.1326], ["O", 0.067, 0.5895, 0.3586], ["Pr", 0.8022, 0.0595, 0.7941], ["Pr", 0.0056, 0.594, 0.148], ["O", 0.4209, 0.9095, 0.3515]]}, "structure_after_r2scan": {"lattice_angstrom": [[11.307, -0.089, 0.008], [-0.089, 11.895, -0.099], [0.008, -0.099, 11.397]], "sites_fractional": [["Pr", 0.4525, 0.5752, 0.2554], ["Pr", 0.0111, 0.3099, 0.6464], ["O", 0.2663, 0.7612, 0.4678], ["Al", 0.3956, 0.9859, 0.9602], ["Al", 0.3462, 0.35, 0.4646], ["O", 0.0469, 0.0235, 0.3926], ["Pr", 0.2591, 0.0431, 0.4278], ["Al", 0.3528, 0.8749, 0.2185], ["O", 0.6569, 0.1962, 0.2054], ["O", 0.1222, 0.9312, 0.0079], ["Pr", 0.933, 0.2725, 0.0185], ["O", 0.2247, 0.2567, 0.5074], ["Pr", 0.0846, 0.7968, 0.3615], ["Al", 0.2613, 0.1935, 0.6428], ["O", 0.6759, 0.4788, 0.8561], ["O", 0.3547, 0.7327, 0.169], ["O", 0.033, 0.8188, 0.5554], ["Pr", 0.6985, 0.0205, 0.0768], ["O", 0.4041, 0.9763, 0.1155], ["O", 0.1152, 0.1852, 0.0142], ["Pr", 0.0881, 0.5456, 0.8212], ["Pr", 0.9519, 0.8325, 0.9756], ["Pr", 0.8259, 0.1281, 0.3567], ["O", 0.6027, 0.4417, 0.2243], ["O", 0.7427, 0.3276, 0.4041], ["O", 0.4898, 0.6744, 0.4256], ["O", 0.9967, 0.9052, 0.7745], ["O", 0.5461, 0.9891, 0.9196], ["Pr", 0.2086, 0.8332, 0.675], ["O", 0.9958, 0.3471, 0.439], ["Pr", 0.2213, 0.5711, 0.516], ["O", 0.3411, 0.1139, 0.9083], ["Al", 0.6978, 0.3319, 0.2575], ["O", 0.4619, 0.3416, 0.856], ["Al", 0.6538, 0.9747, 0.5448], ["Pr", 0.7644, 0.7763, 0.2481], ["Pr", 0.6897, 0.6785, 0.9342], ["Pr", 0.5242, 0.8438, 0.7553], ["O", 0.7496, 0.8333, 0.0583], ["Pr", 0.084, 0.0454, 0.1669], ["O", 0.2399, 0.159, 0.2658], ["O", 0.762, 0.6743, 0.4931], ["Pr", 0.2737, 0.3181, 0.9601], ["Pr", 0.8997, 0.5151, 0.4567], ["Al", 0.6129, 0.6929, 0.5246], ["Pr", 0.1315, 0.062, 0.8587], ["O", 0.4256, 0.3041, 0.096], ["O", 0.406, 0.1518, 0.6128], ["O", 0.2455, 0.6528, 0.7206], ["O", 0.5759, 0.6599, 0.6675], ["O", 0.8513, 0.1874, 0.5618], ["O", 0.2109, 0.9154, 0.2621], ["O", 0.6164, 0.0854, 0.4538], ["O", 0.6938, 0.191, 0.9199], ["O", 0.3872, 0.8881, 0.6058], ["O", 0.299, 0.4411, 0.3528], ["O", 0.7608, 0.9697, 0.2638], ["Pr", 0.9855, 0.0203, 0.5854], ["Al", 0.4232, 0.8173, 0.47], ["O", 0.0546, 0.5126, 0.6179], ["O", 0.832, 0.5746, 0.2778], ["Pr", 0.4434, 0.1661, 0.2178], ["O", 0.9548, 0.1972, 0.2142], ["O", 0.6117, 0.267, 0.6195], ["O", 0.6166, 0.019, 0.6882], ["O", 0.1987, 0.2667, 0.7597], ["Pr", 0.858, 0.7647, 0.6585], ["Pr", 0.119, 0.3218, 0.2889], ["O", 0.331, 0.8799, 0.8649], ["O", 0.7891, 0.3819, 0.1371], ["O", 0.2792, 0.512, 0.911], ["O", 0.9694, 0.1434, 0.7624], ["O", 0.085, 0.6758, 0.9744], ["O", 0.9641, 0.7871, 0.1933], ["O", 0.7442, 0.8389, 0.8105], ["O", 0.369, 0.444, 0.5826], ["O", 0.9375, 0.396, 0.8383], ["O", 0.4857, 0.6806, 0.8927], ["Al", 0.7478, 0.2986, 0.5587], ["Pr", 0.4512, 0.5164, 0.7616], ["O", 0.8275, 0.5874, 0.049], ["O", 0.8132, 0.4147, 0.6347], ["O", 0.4518, 0.2547, 0.4076], ["O", 0.8025, 0.9427, 0.5647], ["Pr", 0.5155, 0.1603, 0.7943], ["O", 0.1888, 0.0571, 0.6343], ["Pr", 0.298, 0.7091, 0.969], ["Al", 0.8145, 0.4745, 0.7827], ["Pr", 0.6087, 0.3504, 0.0006], ["Al", 0.7355, 0.5307, 0.1655], ["O", 0.8702, 0.6156, 0.7894], ["O", 0.5872, 0.8415, 0.5192], ["O", 0.0805, 0.4053, 0.1029], ["O", 0.8839, 0.0392, 0.9952], ["Al", 0.5277, 0.1868, 0.5206], ["O", 0.6246, 0.6407, 0.153], ["O", 0.0732, 0.5958, 0.3569], ["Pr", 0.7979, 0.041, 0.8017], ["Pr", 0.0047, 0.5838, 0.1474], ["O", 0.4202, 0.915, 0.3529]]}, "run_times": ["r²SCAN and HSE06 on the channel's crystal in our DFT code (8 atoms): 8 s on 16 vCPUs (Intel Xeon).", "melt, quench and vibrations of the glass with PET-MAD, 6 runs (100 atoms): 1,704 to 2,248 s each on 4 vCPUs (AMD EPYC).", "r²SCAN relaxation of the glass in our DFT code, 6 runs (100 atoms): 174 to 504 s each on 16 vCPUs (AMD EPYC).", "levels of the glass in our DFT code, once with HSE06 and twice with dielectric-dependent PBE0, 6 runs (100 atoms): 369 to 970 s each on 16 vCPUs (AMD EPYC, Intel Xeon).", "melt and quench of the insulator on the channel with PET-MAD, 10 runs (280 atoms): 522 to 3,411 s each on 16 vCPUs (AMD EPYC, Intel Xeon).", "r²SCAN relaxation of the stack in our DFT code, 10 runs (376 atoms): 216 to 668 s each on 16 vCPUs (AMD EPYC, Intel Xeon)."]}